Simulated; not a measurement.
{"formula": "MnNb2Te6", "space_group": "C2/m", "property": "orbital make-up of the electronic states", "method": {"name": "r²SCAN+rVV10, with Löwdin's projections of the states", "program": "our DFT code", "known_error": "In our tests on 61 crystals, our DFT code and VASP agreed within 0.05 eV on a centre and 1 point on a share nine times in ten, but another choice of orbitals often changes a share by 10 to 60% of itself, and typically moves a centre by 0.1 eV, or by 0.3 for an early metal's d and 0.7 for a metal's p."}, "notes": ["Our DFT code projects the states on free atoms' orbitals, made orthogonal by Löwdin's method, and our own script averages over energy, so counts and shares are approximate.", "A shell's centre is the mean energy of the middle 80% of its filled states, over all its element's atoms, and its marks are the means around their 10% and 90% points. Its count includes its share of the bonds, so a formally empty shell has one too.", "Energies are from the Fermi level, and states are counted down to −12 eV, or −17 for Nb 4d, Te 5s and Te 5p. A shell may have gaps between its marks, so its centre is a mean and needn't be a level. Weight in a distant band can pull a mark far out, and the centre too.", "Densities of states are of both spins, and are converged to about 5%, except beside narrow peaks and in dips. Those at the Fermi level are averaged over about 0.1 eV, so beside a steep edge they take in its tail.", "The rest of the states lies in shells that aren't named, such as most elements' outer s, or in no orbital, as between the atoms. Most metals' empty p shells aren't projected on, so their neighbours' counts and shares take in part of that weight.", "These states are calculated without spin–orbit coupling, which would split Te 5p.", "The remaining notes are on the crystal's structure and ground state.", "A non-collinear magnetic order, of which none was calculated, may be lower.", "r²SCAN+rVV10 can give a metal moments that are too large, or that the real one lacks, and can choose the wrong order."], "caution": "The crystal's structure or ground state is in some doubt; see the notes after the results.", "structure": {"cell": {"a": 14.665, "b": 3.65, "c": 9.338, "beta": 106.23}, "sites": [["Mn", "2a", 0, 0, 0], ["Nb", "4i", 0.3109, 0, 0.6304], ["Te", "4i", 0.0351, 0, 0.3008], ["Te", "4i", 0.3257, 0, 0.3413], ["Te", "4i", 0.3601, 0, 0.9538]], "relaxed_in": "r²SCAN+rVV10", "starting_structure": "a calculated one from the Alexandria database"}, "values": {"filled_shells": {"Mn 3d": {"electrons_per_atom": 5.5, "centre_eV": -3.3, "lower_mark_eV": -4.6, "upper_mark_eV": -1.7}, "Nb 4d": {"electrons_per_atom": 4.3, "centre_eV": -2.22, "lower_mark_eV": null, "upper_mark_eV": -0.3}, "Te 5s": {"electrons_per_atom": 1.8, "centre_eV": -11.21, "lower_mark_eV": -12.2, "upper_mark_eV": -7.8}, "Te 5p": {"electrons_per_atom": 4.2, "centre_eV": -2.86, "lower_mark_eV": -4.9, "upper_mark_eV": -0.9}}, "states_at_the_fermi_level_per_eV_per_atom": 0.42, "mean_states_per_eV_per_atom_in_ranges_from_the_fermi_level": {"−1.5 to 0 eV": 0.67, "−0.3 to 0 eV": 0.54, "0 to 0.3 eV": 0.43, "0 to 1.5 eV": 0.49}, "shares_at_the_fermi_level_percent": {"Nb 4d": 48, "Te 5p": 43, "Mn 3d": 4, "Te 5s": 2, "the rest": 3}, "states_at_the_fermi_level_per_eV_per_atom_of_its_element": {"Mn 3d": 0.17, "Nb 4d": 0.9, "Te 5s": 0.01, "Te 5p": 0.27}}, "ground_state": {"method": "r²SCAN+rVV10", "program": "our DFT code", "energy_above_hull_meV_per_atom": 28, "magnetic_order": "antiferromagnetic"}, "notes_on_the_results": {"notes": ["Part of Nb 4d lies far down, among the s bands, which pull its lower mark down to −6.6 eV, so that isn't given as a value.", "Within 1.5 eV of the Fermi level the density of states, per eV and atom and averaged over about 0.1 eV, is highest (0.85) at the lower end of that range. Within 1.5 eV of the Fermi level it is lowest (0.40) at +0.35 eV.", "The remaining notes are on the crystal's structure and ground state.", "In its magnetic order, a distortion shifts atoms by up to 0.03 Å, which is averaged out in the structure that is given."]}, "run_times": {"this_property": ["Our DFT code, r²SCAN+rVV10 single point with density of states (36 atoms, 60 k-points, 324-point k-mesh for the density of states, spin-polarised): 25 min on 16 vCPUs (AMD EPYC)."]}}